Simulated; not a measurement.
{"formula": "Zr4Rh5Ir", "space_group": "C2/m", "property": "orbital make-up of the electronic states", "method": {"name": "r²SCAN, with Löwdin's projections of the states", "program": "our DFT code", "known_error": "In our tests on 61 crystals, our DFT code and VASP agreed within 0.05 eV on a centre and 1 point on a share nine times in ten, but another choice of orbitals often changes a share by 10 to 60% of itself, and typically moves a centre by 0.1 eV, or by 0.3 for an early metal's d and 0.7 for a metal's p."}, "notes": ["Our DFT code projects the states on free atoms' orbitals, made orthogonal by Löwdin's method, and our own script averages over energy, so counts and shares are approximate.", "A shell's centre is the mean energy of the middle 80% of its filled states, over all its element's atoms, and its marks are the means around their 10% and 90% points. Its count includes its share of the bonds, so a formally empty shell has one too.", "Energies are from the Fermi level, and states are counted down to −12 eV, or −17 for Zr 4d. A shell may have gaps between its marks, so its centre is a mean and needn't be a level. Weight in a distant band can pull a mark far out, and the centre too.", "Densities of states are of both spins, and are converged to about 5%, except beside narrow peaks and in dips. Those at the Fermi level are averaged over about 0.1 eV, so beside a steep edge they take in its tail.", "The rest of the states lies in shells that aren't named, such as most elements' outer s, or in no orbital, as between the atoms. Most metals' empty p shells aren't projected on, so their neighbours' counts and shares take in part of that weight.", "These states are calculated without spin–orbit coupling, which would split Ir 5d."], "structure": {"cell": {"a": 14.838, "b": 4.3, "c": 5.622, "beta": 111.11}, "sites": [["Zr", "4i", 0.1959, 0, 0.6238], ["Zr", "4i", 0.4193, 0, 0.1593], ["Rh", "2a", 0, 0, 0], ["Rh", "4i", 0.205, 0, 0.1191], ["Rh", "4i", 0.3856, 0, 0.6508], ["Ir", "2c", 0, 0, 0.5]], "relaxed_in": "r²SCAN", "starting_structure": "a calculated one from the Alexandria database"}, "values": {"filled_shells": {"Zr 4d": {"electrons_per_atom": 2.9, "centre_eV": -3.18, "lower_mark_eV": -4.9, "upper_mark_eV": -0.9}, "Rh 4d": {"electrons_per_atom": 8.3, "centre_eV": -2.93, "lower_mark_eV": -4.6, "upper_mark_eV": -1.2}, "Ir 5d": {"electrons_per_atom": 8.0, "centre_eV": -3.14, "lower_mark_eV": -4.7, "upper_mark_eV": -1.2}}, "states_at_the_fermi_level_per_eV_per_atom": 0.4, "mean_states_per_eV_per_atom_in_ranges_from_the_fermi_level": {"−1.5 to 0 eV": 0.66, "−0.3 to 0 eV": 0.43, "0 to 0.3 eV": 0.39, "0 to 1.5 eV": 0.75}, "shares_at_the_fermi_level_percent": {"Rh 4d": 39, "Zr 4d": 34, "Ir 5d": 8, "the rest": 19}, "states_at_the_fermi_level_per_eV_per_atom_of_its_element": {"Zr 4d": 0.34, "Rh 4d": 0.31, "Ir 5d": 0.33}}, "ground_state": {"method": "r²SCAN", "program": "our DFT code", "energy_above_hull_meV_per_atom": 18, "magnetic_order": "none"}, "notes_on_the_results": {"notes": ["Within 1.5 eV of the Fermi level the density of states, per eV and atom and averaged over about 0.1 eV, is highest (1.10) at the lower end of that range. Within 1.5 eV of the Fermi level it is lowest (0.38) at +0.25 eV."]}, "run_times": {"this_property": ["Our DFT code, r²SCAN single point with density of states (10 atoms, 567 k-points, 3,328-point k-mesh for the density of states): 71 s on 16 vCPUs (AMD EPYC)."]}}